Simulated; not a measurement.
{"formula": "Co2NiPt3", "space_group": "Cmmm", "property": "plasma frequency and Fermi velocity", "method": {"name": "r²SCAN", "program": "The DFT code and BoltzTraP2 26.3.1", "known_error": "In our tests on 28 metals, its plasma frequencies missed the measured ones by 13% in the median and were mostly too high, most of all in the magnets Fe and FeSn, at 1.7 and 2.6 times the measured."}, "notes": ["BoltzTraP2 interpolated the bands from 1463 irreducible k-points. The sums over the Fermi surface are at 300 K, without spin–orbit coupling. The plasma frequency is Drude's, unscreened. All electrons are taken to have one mean free path λ, which isn't calculated. Correlations that make electrons heavier are left out.", "These are the figures of the magnetic order that is given, and can change much with that order.", "The remaining notes are on the crystal's structure and ground state.", "r²SCAN puts the magnetic metals Cr, Fe and Co too low in energy beside many of their compounds, so one that has been made can seem unstable, most of all where that element is among its competing phases.", "r²SCAN can give a metal moments that are too large, or that the real one lacks, and can choose the wrong order."], "structure": {"cell": {"a": 3.806, "b": 11.413, "c": 7.337}, "sites": [["Co", "2a", 0, 0, 0], ["Co", "2d", 0, 0, 0.5], ["Co", "4i", 0, 0.3336, 0], ["Ni", "4j", 0, 0.3349, 0.5], ["Pt", "4l", 0, 0.5, 0.2499], ["Pt", "8n", 0, 0.167, 0.251]], "relaxed_in": "r²SCAN", "starting_structure": "a calculated one from the Alexandria database"}, "values": {"plasma_frequency_eV": 5.89, "rms_fermi_velocity_1e5_m_per_s": 4.95, "resistivity_times_mean_free_path_1e-16_ohm_m2": 9.43, "lowest_plasma_frequency_eV": 5.44, "highest_plasma_frequency_eV": 6.11, "resistivity_times_mean_free_path_along_best_axis_1e-16_ohm_m2": 8.66, "resistivity_times_mean_free_path_along_worst_axis_1e-16_ohm_m2": 10.5, "spin_polarisation_of_current_percent": 60}, "ground_state": {"method": "r²SCAN", "program": "dft", "energy_above_hull_meV_per_atom": 1, "magnetic_order": "ferromagnetic"}, "notes_on_the_results": {"notes": ["The plasma frequency is 6.11 eV along a, 6.10 along b and 5.44 along c, with a root mean square of 5.89.", "The resistivity times λ is 8.66 × 10⁻¹⁶ Ω m² along a, 9.30 along b and 10.5 along c, with a harmonic mean of 9.43.", "The mean plasma frequency is 5.27 eV for the majority spin and 2.63 eV for the minority spin, which add in squares. In these sums the two spins have 0.15 and 0.57 states per eV and atom, with root-mean-square velocities of 9.63 and 2.49 × 10⁵ m/s. With one relaxation time, the current's spin polarisation is 60%, in favour of the majority spin."]}, "run_times": {"this_property": ["r²SCAN single point with band energies, 12 runs (12 atoms, 540 k-points, spin-polarised): from 47 s (bands at 293 k-points) to 1.9 min (bands at 320 k-points) on 16 vCPUs (Intel Xeon), summing to 13 min.", "BoltzTraP2, band interpolation and Boltzmann transport, 4 runs (12 atoms): from 49 s (20 bands, 228 irreducible k-points) to 54 s (21 bands, 1,463 irreducible k-points) on 4 vCPUs (AMD EPYC), summing to 3.5 min.", "Together these used 3.8 vCPU-hours."]}}